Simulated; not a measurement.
{"series": "HfO2 with 2 Sn on cation sites and n uncompensated anion vacancies, in a cell of 32 formula units, stress-free", "what_changes": "the number n", "about": "These values are gathered from the members' own records, and the series may have further members that aren't given here. A pair of members is compared in the methods that have both. The methods disagree on it if two put it in opposite orders, each by more than any stated margin, and it's otherwise too close to tell if one is within that margin. Signs are counted likewise. A percentage is null where the mean size is within the margin. Agreement between methods doesn't show that they're right.", "quantities": [{"quantity": "the monoclinic (P2₁/c) phase's energy over the polar phase's, in meV per formula unit", "methods_and_checks": ["DFT, from structures that the learned potential PET-MAD proposed. Each semilocal functional has its own relaxations, and any other method is a single point on those of r²SCAN+rVV10. The nearest checks against measurements follow, for r²SCAN+rVV10. The tetragonal phase's energy over the monoclinic's at 0 K, against the heats of that change in hot HfO2 and ZrO2: 28% too high on 2 values (mark 30%); the change is 98% off. This missed our marks. Whether the dopants with which one lab found a high remanent polarisation (Y, La, Sr, Ba, Nd, Sm and Er) favour polar over monoclinic HfO2, at 6.25%, more than those with a low one (Al, Ga, In, Mg, Co and Ni): 42 of 42 pairs go the right way. This met our marks. The order within either group wasn't tested. Which way HfO2's phases move with more Y, Sr, Ba, Mg or Ce, against experiment: 5 of 6 go the right way. This met our marks. The wrong one is Mg's."], "members": [{"member": "n = 0 (Hf30Sn2O64)", "r²SCAN+rVV10": -39.7, "r²SCAN": -57.2, "PBEsol": -55.5, "LDA": -44.3, "HSE06": -65.4}, {"member": "n = 1 (Hf30Sn2O63)", "r²SCAN+rVV10": -32.2, "r²SCAN": -48.2, "PBEsol": -47.2, "LDA": -36.8, "HSE06": -55.4}, {"member": "n = 2 (Hf30Sn2O62)", "r²SCAN+rVV10": -26.8, "r²SCAN": -40.7, "PBEsol": -40.0, "LDA": -31.1, "HSE06": -47.0}], "agreement": {"margin": 2.0, "all methods": {"on_each_member's_sign": {"agree": 3, "disagree": 0}, "on_each_pair's_order": {"agree": 3, "disagree": 0}}, "r²SCAN against r²SCAN+rVV10": {"on_each_member's_sign": {"agree": 3, "disagree": 0}, "on_each_pair's_order": {"agree": 3, "disagree": 0}, "mean_difference": -15.8, "mean_absolute_difference_as_percent_of_the_mean_size": 48.0, "mean_absolute_difference_in_changes_between_members_as_percent_of_their_mean_size": 27.9}, "PBEsol against r²SCAN+rVV10": {"on_each_member's_sign": {"agree": 3, "disagree": 0}, "on_each_pair's_order": {"agree": 3, "disagree": 0}, "mean_difference": -14.7, "mean_absolute_difference_as_percent_of_the_mean_size": 44.6, "mean_absolute_difference_in_changes_between_members_as_percent_of_their_mean_size": 20.2}, "LDA against r²SCAN+rVV10": {"on_each_member's_sign": {"agree": 3, "disagree": 0}, "on_each_pair's_order": {"agree": 3, "disagree": 0}, "mean_difference": -4.5, "mean_absolute_difference_as_percent_of_the_mean_size": 13.7, "mean_absolute_difference_in_changes_between_members_as_percent_of_their_mean_size": 2.3}, "HSE06 against r²SCAN+rVV10": {"on_each_member's_sign": {"agree": 3, "disagree": 0}, "on_each_pair's_order": {"agree": 3, "disagree": 0}, "mean_difference": -23.0, "mean_absolute_difference_as_percent_of_the_mean_size": 70.0, "mean_absolute_difference_in_changes_between_members_as_percent_of_their_mean_size": 42.6}}}, {"quantity": "the tetragonal (P4₂/nmc) phase's energy over the polar phase's, in meV per formula unit", "methods_and_checks": ["DFT, from structures that the learned potential PET-MAD proposed. Each semilocal functional has its own relaxations, and any other method is a single point on those of r²SCAN+rVV10. The nearest checks against measurements follow, for r²SCAN+rVV10. The tetragonal phase's energy over the monoclinic's at 0 K, against the heats of that change in hot HfO2 and ZrO2: 28% too high on 2 values (mark 30%); the change is 98% off. This missed our marks. Whether the dopants with which one lab found a high remanent polarisation (Y, La, Sr, Ba, Nd, Sm and Er) favour polar over monoclinic HfO2, at 6.25%, more than those with a low one (Al, Ga, In, Mg, Co and Ni): 42 of 42 pairs go the right way. This met our marks. The order within either group wasn't tested. Which way HfO2's phases move with more Y, Sr, Ba, Mg or Ce, against experiment: 5 of 6 go the right way. This met our marks. The wrong one is Mg's."], "members": [{"member": "n = 0 (Hf30Sn2O64)", "note": "Its own record lists a doubt. Of the Hf and Zr that could have eight bonds in the tetragonal cell, fewer keep them in r²SCAN (27%) than in r²SCAN+rVV10 (83%). So that cell has distorted there, and part of the difference between the functionals is one of structure.", "r²SCAN+rVV10": 73.8, "PBEsol": 67.6, "LDA": 63.0, "HSE06": 64.6}, {"member": "n = 1 (Hf30Sn2O63)", "note": "Its own record lists a doubt. The cell that is listed as tetragonal is so only on average. It has distorted with the cell's own period, and only 50% of the Hf and Zr that could have eight bonds keep them. An undistorted tetragonal phase would lie higher.", "r²SCAN+rVV10": 50.8, "r²SCAN": 49.5, "PBEsol": 46.4, "LDA": 43.8, "HSE06": 43.4}, {"member": "n = 2 (Hf30Sn2O62)", "r²SCAN+rVV10": 47.9, "r²SCAN": 47.2, "PBEsol": 44.1, "LDA": 40.1, "HSE06": 41.6}]}, {"quantity": "the polar phase's gap, in eV", "methods_and_checks": ["DFT, from structures that the learned potential PET-MAD proposed. Each semilocal functional has its own relaxations, and any other method is a single point on those of r²SCAN+rVV10. The gap counts a defect's level. The nearest checks against measurements follow. The HSE06 gap, against a film of Hf0.5Zr0.5O2: 6% too high on 1 value (mark 10%). This met our marks."], "members": [{"member": "n = 0 (Hf30Sn2O64)", "r²SCAN+rVV10": 4.47, "r²SCAN": 4.45, "PBEsol": 3.75, "LDA": 3.81, "HSE06": 5.58}, {"member": "n = 1 (Hf30Sn2O63)", "r²SCAN+rVV10": 3.05, "r²SCAN": 3.06, "PBEsol": 2.57, "LDA": 2.56, "HSE06": 3.74}, {"member": "n = 2 (Hf30Sn2O62)", "r²SCAN+rVV10": 2.97, "r²SCAN": 2.97, "PBEsol": 2.52, "LDA": 2.52, "HSE06": 3.62}], "agreement": {"margin": 0.03, "all methods": {"on_each_member's_sign": {"agree": 3, "disagree": 0}, "on_each_pair's_order": {"agree": 3, "disagree": 0}}, "r²SCAN against r²SCAN+rVV10": {"on_each_member's_sign": {"agree": 3, "disagree": 0}, "on_each_pair's_order": {"agree": 3, "disagree": 0}, "mean_difference": -0.00333, "mean_absolute_difference_as_percent_of_the_mean_size": 0.3, "mean_absolute_difference_in_changes_between_members_as_percent_of_their_mean_size": 2.0}, "PBEsol against r²SCAN+rVV10": {"on_each_member's_sign": {"agree": 3, "disagree": 0}, "on_each_pair's_order": {"agree": 3, "disagree": 0}, "mean_difference": -0.55, "mean_absolute_difference_as_percent_of_the_mean_size": 15.7, "mean_absolute_difference_in_changes_between_members_as_percent_of_their_mean_size": 18.0}, "LDA against r²SCAN+rVV10": {"on_each_member's_sign": {"agree": 3, "disagree": 0}, "on_each_pair's_order": {"agree": 3, "disagree": 0}, "mean_difference": -0.533, "mean_absolute_difference_as_percent_of_the_mean_size": 15.3, "mean_absolute_difference_in_changes_between_members_as_percent_of_their_mean_size": 14.0}, "HSE06 against r²SCAN+rVV10": {"on_each_member's_sign": {"agree": 3, "disagree": 0}, "on_each_pair's_order": {"agree": 3, "disagree": 0}, "mean_difference": 0.817, "mean_absolute_difference_as_percent_of_the_mean_size": 23.4, "mean_absolute_difference_in_changes_between_members_as_percent_of_their_mean_size": 30.7}}}, {"quantity": "the barrier to uniform reversal by the tetragonal structure, in meV per formula unit", "methods_and_checks": ["DFT, from structures that the learned potential PET-MAD proposed. Each semilocal functional has its own relaxations, and any other method is a single point on those of r²SCAN+rVV10. A barrier is its top over the starting state, so it leaves out the larger climb from any lower structure on the way. Barriers have no measured values. The nearest checks against measurements follow, for r²SCAN+rVV10. The steepest slope of a uniform reversal's energy against its polarisation, on the route where it's least, against the coercive fields along c of (111) HfO2 films with Ce, Y or Zr: 7.7 times as large on 5 values (mark 50%). This missed our marks. Films switch by nuclei and moving walls."], "members": [{"member": "n = 0 (Hf30Sn2O64)", "r²SCAN+rVV10": 83.0, "r²SCAN": 81.6, "PBEsol": 75.9, "LDA": 75.4, "HSE06": 76.6}, {"member": "n = 1 (Hf30Sn2O63)", "r²SCAN+rVV10": 73.6, "r²SCAN": 70.3, "PBEsol": 68.0, "LDA": 69.6, "HSE06": 65.0}, {"member": "n = 2 (Hf30Sn2O62)", "r²SCAN+rVV10": 80.7, "r²SCAN": 76.7, "PBEsol": 75.6, "LDA": 78.7, "HSE06": 72.7}], "agreement": {"margin": 2.0, "all methods": {"on_each_member's_sign": {"agree": 3, "disagree": 0}, "on_each_pair's_order": {"agree": 2, "disagree": 1}}, "r²SCAN against r²SCAN+rVV10": {"on_each_member's_sign": {"agree": 3, "disagree": 0}, "on_each_pair's_order": {"agree": 3, "disagree": 0}, "mean_difference": -2.9, "mean_absolute_difference_as_percent_of_the_mean_size": 3.7, "mean_absolute_difference_in_changes_between_members_as_percent_of_their_mean_size": 27.7}, "PBEsol against r²SCAN+rVV10": {"on_each_member's_sign": {"agree": 3, "disagree": 0}, "on_each_pair's_order": {"agree": 2, "disagree": 0, "too_close_to_tell": 1}, "mean_difference": -5.93, "mean_absolute_difference_as_percent_of_the_mean_size": 7.5, "mean_absolute_difference_in_changes_between_members_as_percent_of_their_mean_size": 21.3}, "LDA against r²SCAN+rVV10": {"on_each_member's_sign": {"agree": 3, "disagree": 0}, "on_each_pair's_order": {"agree": 2, "disagree": 1}, "mean_difference": -4.53, "mean_absolute_difference_as_percent_of_the_mean_size": 5.7, "mean_absolute_difference_in_changes_between_members_as_percent_of_their_mean_size": 59.6}, "HSE06 against r²SCAN+rVV10": {"on_each_member's_sign": {"agree": 3, "disagree": 0}, "on_each_pair's_order": {"agree": 3, "disagree": 0}, "mean_difference": -7.67, "mean_absolute_difference_as_percent_of_the_mean_size": 9.7, "mean_absolute_difference_in_changes_between_members_as_percent_of_their_mean_size": 23.4}}}, {"quantity": "the barrier to uniform reversal across the cation planes, in meV per formula unit", "methods_and_checks": ["DFT, from structures that the learned potential PET-MAD proposed. Each semilocal functional has its own relaxations, and any other method is a single point on those of r²SCAN+rVV10. A barrier is its top over the starting state, so it leaves out the larger climb from any lower structure on the way. Barriers have no measured values. The nearest checks against measurements follow, for r²SCAN+rVV10. The steepest slope of a uniform reversal's energy against its polarisation, on the route where it's least, against the coercive fields along c of (111) HfO2 films with Ce, Y or Zr: 7.7 times as large on 5 values (mark 50%). This missed our marks. Films switch by nuclei and moving walls."], "members": [{"member": "n = 0 (Hf30Sn2O64)", "r²SCAN+rVV10": 166.3, "r²SCAN": 180.7, "PBEsol": 168.6, "LDA": 164.2, "HSE06": 197.7}, {"member": "n = 1 (Hf30Sn2O63)", "r²SCAN+rVV10": 155.4, "r²SCAN": 168.9, "PBEsol": 156.8, "LDA": 152.5, "HSE06": 185.3}, {"member": "n = 2 (Hf30Sn2O62)", "r²SCAN+rVV10": 143.8, "r²SCAN": 156.5, "PBEsol": 142.5, "LDA": 137.6, "HSE06": 171.9}], "agreement": {"margin": 2.0, "all methods": {"on_each_member's_sign": {"agree": 3, "disagree": 0}, "on_each_pair's_order": {"agree": 3, "disagree": 0}}, "r²SCAN against r²SCAN+rVV10": {"on_each_member's_sign": {"agree": 3, "disagree": 0}, "on_each_pair's_order": {"agree": 3, "disagree": 0}, "mean_difference": 13.5, "mean_absolute_difference_as_percent_of_the_mean_size": 8.7, "mean_absolute_difference_in_changes_between_members_as_percent_of_their_mean_size": 7.6}, "PBEsol against r²SCAN+rVV10": {"on_each_member's_sign": {"agree": 3, "disagree": 0}, "on_each_pair's_order": {"agree": 3, "disagree": 0}, "mean_difference": 0.8, "mean_absolute_difference_as_percent_of_the_mean_size": 1.1, "mean_absolute_difference_in_changes_between_members_as_percent_of_their_mean_size": 16.0}, "LDA against r²SCAN+rVV10": {"on_each_member's_sign": {"agree": 3, "disagree": 0}, "on_each_pair's_order": {"agree": 3, "disagree": 0}, "mean_difference": -3.73, "mean_absolute_difference_as_percent_of_the_mean_size": 2.4, "mean_absolute_difference_in_changes_between_members_as_percent_of_their_mean_size": 18.2}, "HSE06 against r²SCAN+rVV10": {"on_each_member's_sign": {"agree": 3, "disagree": 0}, "on_each_pair's_order": {"agree": 3, "disagree": 0}, "mean_difference": 29.8, "mean_absolute_difference_as_percent_of_the_mean_size": 19.2, "mean_absolute_difference_in_changes_between_members_as_percent_of_their_mean_size": 14.7}}}, {"quantity": "the barrier on the lowest free path found, in meV per formula unit", "methods_and_checks": ["DFT, from structures that the learned potential PET-MAD proposed. Each semilocal functional has its own relaxations, and any other method is a single point on those of r²SCAN+rVV10. A barrier is its top over the starting state, so it leaves out the larger climb from any lower structure on the way. On a free path the rows of atoms needn't reverse in step, so its barrier depends on the cell's size. The main method is r²SCAN+rVV10. The other methods have only the saddle that is highest in the main one. Barriers have no measured values. The nearest checks against measurements follow, for r²SCAN+rVV10. The steepest slope of a uniform reversal's energy against its polarisation, on the route where it's least, against the coercive fields along c of (111) HfO2 films with Ce, Y or Zr: 7.7 times as large on 5 values (mark 50%). This missed our marks. Films switch by nuclei and moving walls."], "members": [{"member": "n = 0 (Hf30Sn2O64)", "r²SCAN+rVV10": 60.8, "PBEsol": 59.8, "LDA": 59.1}, {"member": "n = 1 (Hf30Sn2O63)", "r²SCAN+rVV10": 57.7, "r²SCAN": 55.3, "PBEsol": 50.3, "LDA": 49.5}, {"member": "n = 2 (Hf30Sn2O62)", "r²SCAN+rVV10": 36.6, "r²SCAN": 42.6, "PBEsol": 36.1, "LDA": 33.5, "HSE06": 48.7}]}, {"quantity": "the polarisation that reverses by the tetragonal structure, in μC/cm²", "methods_and_checks": ["DFT, from structures that the learned potential PET-MAD proposed. Each semilocal functional has its own relaxations, and any other method is a single point on those of r²SCAN+rVV10. The nearest checks against measurements follow, for r²SCAN+rVV10. The polarisation by the tetragonal route, against spontaneous ones inferred from Y-doped HfO2 films: 12% off on 3 values (mark 20%). This met our marks. That polarisation, against √3 times the remanent one of (111) HfO2 films with Ce, Y or Zr: 2.1 times as large on 5 values (mark 20%); the changes are 46% off; 2 of 2 go the right way. This missed our marks. A remanent value counts only the part of a film that is polar and switches."], "members": [{"member": "n = 0 (Hf30Sn2O64)", "r²SCAN+rVV10": 52.7, "r²SCAN": 50.3, "PBEsol": 52.9, "LDA": 55.6}, {"member": "n = 1 (Hf30Sn2O63)", "r²SCAN": 46.7, "PBEsol": 49.2, "LDA": 51.9}, {"member": "n = 2 (Hf30Sn2O62)", "r²SCAN+rVV10": 45.7, "r²SCAN": 43.5, "PBEsol": 45.8, "LDA": 48.4}]}, {"quantity": "the polarisation that reverses across the cation planes, in μC/cm²", "methods_and_checks": ["DFT, from structures that the learned potential PET-MAD proposed. Each semilocal functional has its own relaxations, and any other method is a single point on those of r²SCAN+rVV10. The nearest checks against measurements follow, for r²SCAN+rVV10. The polarisation by the tetragonal route, against spontaneous ones inferred from Y-doped HfO2 films: 12% off on 3 values (mark 20%). This met our marks. That polarisation, against √3 times the remanent one of (111) HfO2 films with Ce, Y or Zr: 2.1 times as large on 5 values (mark 20%); the changes are 46% off; 2 of 2 go the right way. This missed our marks. A remanent value counts only the part of a film that is polar and switches."], "members": [{"member": "n = 0 (Hf30Sn2O64)", "PBEsol": 69.2, "LDA": 68.6}, {"member": "n = 1 (Hf30Sn2O63)", "r²SCAN+rVV10": 68.2, "r²SCAN": 69.8, "PBEsol": 67.9, "LDA": 67.3}, {"member": "n = 2 (Hf30Sn2O62)", "r²SCAN+rVV10": 66.8, "r²SCAN": 68.4, "PBEsol": 66.4, "LDA": 65.9}]}]}